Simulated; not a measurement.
{"formula": "Y3Ag2Zn9", "space_group": "Immm", "property": "optical response and colour of a metal", "method": {"name": "r²SCAN", "program": "dft", "known_error": "In our tests on 21 metals, its reflectance near 633 nm missed the measured one by 4 percentage points in the median, but by 19 to 28 in copper, TiN and AuAl₂, and in an earlier test by 38 in VN."}, "notes": ["The spectrum is that of independent particles, without local fields or spin–orbit coupling. The free electrons' damping isn't calculated, but taken as 0.1 eV. The transitions between bands are smeared by 0.1 eV, and their lifetimes, which would smooth peaks and dips, are left out.", "A reflectance is a flat surface's at normal incidence, and the colour is that of its mirror reflection in daylight. They and ε are means over polarisations. The film is free-standing and has that mean ε, and the sunlight is AM1.5G. The sphere is far smaller than the wavelength, and a value for a range is a mean over photon energy.", "The lowest plasmon is taken as the first energy at which ε₁ rises through zero with an ε₂ under 2, or under 5 if that zero is sharp. The strongest peak of energy loss can lie far higher. Over 8 eV ε₁ often grazes zero, so the plasmon can be many eV wide, and another zero could have counted. Its energy hasn't been tested against measurement."], "values": {"unscreened_plasma_energy_of_free_electrons_eV": 3.99, "least_unscreened_plasma_energy_over_polarisations_eV": 3.35, "polarisation_of_plasmon_and_onset": "along a", "lowest_plasmon_eV": 13.04, "interband_onset_eV": null, "reflectance_percent": {"450 nm": 56, "550 nm": 60, "633 nm": 66, "650 nm": 67}, "permittivity_at_633_nm": {"ε1": -10, "ε2": 18}, "interband_ε2": {"0.5 eV": 77, "0.75 eV": 57, "1 eV": 44, "1.25 eV": 36, "1.5 eV": 28, "2 eV": 18, "3 eV": 8.8, "5 eV": 6.9}, "plasmonic_quality_−ε1/ε2_at_633_nm": 0.55, "colour_CIELAB": {"L*": 82, "a*": 2, "b*": 5, "C*": 6}, "sunlight_absorbed_by_an_opaque_piece_percent": 34, "daylight_through_a_10_nm_film_percent": 27, "width_of_hyperbolic_range_eV": 0.0, "absorption_of_a_small_sphere_in_water_um2_per_um3": {"400 to 700 nm": 20, "700 to 1350 nm": 4.0}, "mean_interband_ε2_from_800_to_2500_nm": 46}, "structure": {"cell": {"a": 4.381, "b": 8.708, "c": 13.153}, "sites": [["Y", "2a", 0, 0, 0], ["Y", "4i", 0, 0, 0.2939], ["Ag", "4h", 0, 0.1856, 0.5], ["Zn", "2d", 0.5, 0, 0.5], ["Zn", "8l", 0, 0.2817, 0.1376], ["Zn", "8l", 0, 0.3593, 0.3367]], "relaxed_in": "r²SCAN", "starting_structure": "a calculated one from the Alexandria database"}, "ground_state": {"method": "r²SCAN", "program": "dft", "energy_above_hull_meV_per_atom": 6, "magnetic_order": "none"}, "notes_on_the_results": {"notes": ["The free electrons' plasma energy is 3.99 eV (4.7 along a, 3.8 along b and 3.3 along c). The plasmon is given for light polarised along a, where the crystal conducts best. That polarisation's ε₁ first rises through zero at 2.97 eV, but with an ε₂ of 8.6 that is too damped to count as a plasmon. The lowest zero that is sharp, or has little loss, is the plasmon at 13.04 eV.", "For light polarised along a, the ε₂ of the transitions between bands is already over 1 at 0.3 eV, the lowest energy that is looked at, so no onset is given. A clear window, in which it stays under 1 just above the plasmon, is looked for only where the plasmon lies under 5 eV.", "The absorption of a small sphere of it in water has no strong, clear peak between 0.5 and 5 eV, but rises to 74 μm² per μm³ by 5 eV. The sphere's plasmon needs ε₁ near −3.5 and a small ε₂.", "From 2.98 eV to 3.99 eV, ε₁ is negative for one polarisation and positive for another, and that is the widest of several such stretches. But to count as hyperbolic it has to be larger in size than ε₂ in both, and no such range is 0.05 eV wide. Within that stretch it comes nearest at 3.40 eV, where ε is 3.1 + 9.2i along a, −5.1 + 9.1i along b and −1.3 + 7.0i along c."]}, "run_times": {"this_property": ["r²SCAN single point with independent-particle optics (14 atoms, 288 k-points, 144-point k-mesh for the optics, 180 bands, k·p interpolation between the k-points): 3.3 min on 4 vCPUs (Intel Xeon)."]}}